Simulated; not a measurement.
{"property": "XPS core-level shifts at a defect", "host": "diamond", "formula": "C", "space_group": "Fd-3m", "defect": "Al on a site of C next to S on a site of C", "symbol": "Al_C–S_C(+1)", "charge": 1, "series": ["Core-level shifts of S in diamond", "Core-level shifts of Al in diamond", "Core-level shifts of the host's atoms around a guest on a site of C next to S on a site of C in diamond"], "method": "Every value is calculated by DFT, and not measured, in the plane-wave PAW program VASP 6.6.1. The cell has 216 sites, on a lattice from r²SCAN in our DFT code, with one mean-value k-point, a cutoff of 410 eV and the PAW files Al_GW, C and S_GW. The start is the lowest state of this charge in an earlier search of many sites, shapes and spins, in r²SCAN and HSE06. Its relaxation is in the meta-GGA r²SCAN, as a closed shell. That state's bonds, charges and core levels are used to choose at most three atoms, within 5.5 Å of the defect. On that structure, r²SCAN, the screened hybrid HSE06 and the GGA PBEsol give each one's binding energy as the difference of two total energies (ΔSCF), without and with a whole core hole. Its electron leaves the cell, the valence electrons relax, and the atoms and the other core electrons are held. The hole has no spin, and there is no spin–orbit coupling. Such an energy holds a constant of the PAW file, so only its shift is given, from a reference in the same supercell. Our own code aligns each cell with the perfect one by its far atoms' core levels, and takes out the potential of a charged defect's images, as Kumagai and Oba's point charges (Phys. Rev. B 89, 195205) in the crystal's calculated static permittivity. The warm-ups start from neutral atoms' density, which in a charged cell draws a harmless warning from VASP's mixer (BRMIX).", "definitions": "A positive shift is to a higher binding energy. It's that between two peaks of one sample, with one Fermi level, in the limit of few defects. A defect that moves the Fermi level also moves all the peaks together, which isn't counted. A charged defect's own potential is counted, with no screening by free carriers or by a nearby defect of the other sign. The initial-state part is from the Kohn–Sham core level in the ground state, and the screening part is the rest, which is negative where the electrons screen the hole better than at the reference. The final state is the one that an SCF with a closed shell reached, and there are no satellites, widths or intensities. Few atoms lie beside a dilute defect, so a shift doesn't show that its peak could be seen. A small v is a vacancy.", "lab_check": "This method missed its lab check, whose mark was a mean miss of 25%. On 36 shifts of a host's atom with one or two known bonds changed, r²SCAN's mean miss was 0.63 eV, or 56% of the measured shifts' mean size (59% in HSE06 and 52% in PBEsol). Of the 34 that were measured at 0.3 eV or more, it gave 33 the right sign and 1 almost no shift, but it gave the smaller shift of Si–H in silicon the wrong sign. All are lines of O, C, Si, Ge or As, so no metal's line was checked, and none was measured at a lone defect in a bulk crystal. They are of the same bond at a surface, at an interface or in a film, where its strain, screening and charge differ. Our shift was too large in 13 of the 14 where our defect was charged (mostly O–H), and too small in 15 of the 22 where it was neutral. On 6 shifts between two forms of a guest, mostly in heavily doped or implanted samples, r²SCAN's mean miss was 2.55 eV (89%), with every sign right. Most of that miss is from two shifts in SiO₂ between forms of opposite charge, which it made about 2.5 times too large.", "known_error": "In our tests in r²SCAN, a cell about twice as large moved 35 shifts at 16 charged defects by a mean 0.02 eV (1.5% of their mean size) and at most 0.08, and 12 shifts at 6 neutral ones by a mean 0.04 eV (6%) and at most 0.15, at a deep defect in silicon. A cutoff of 600 eV with harder PAW files for the light elements moved 20 shifts by a mean 0.01 eV (0.7%). Like atoms' core levels in the perfect cells differ by up to 0.04 eV, and mostly by under 0.01, so a shift of under 0.1 eV means little. Searching 61 defects again, with three times the random moves, found a lower state at 7 of their 183 stable charges (4%).", "notes": ["With one k-point, atoms that should be alike beside a deep defect in silicon can differ in their places and shifts, and the most shifted of them is the one given. This host has shown the same error.", "In our tests on a few gas molecules, the frozen core of this PAW file for S made S 2p shifts about 6% larger than all-electron ΔSCF's in PySCF.", "In our tests on a few gas molecules, the frozen core of this PAW file for Al put two Al 2p shifts a mean 0.15 eV (12%) off all-electron ΔSCF's in PySCF."], "lines": [{"line": "S 2p", "atom": "S1", "which": "the defect's own S", "neighbours_in_r²SCAN": "3 C at 1.70 Å and 1 Al at 2.06 Å", "against": "the line of S_C(+2) in the same crystal", "shift_eV": {"r²SCAN": -2.89, "HSE06": -2.92, "PBEsol": -2.84}, "agreement_between_methods": "The three methods agree on the sign. They span 0.08 eV, or 3% of their mean size.", "parts_in_r²SCAN_eV": {"initial_state": -3.02, "screening": 0.13}, "alignment_and_images_included_in_r²SCAN_eV": -0.6, "reference_sites_in_r²SCAN": [{"neighbours": "4 C at 1.70 Å"}]}, {"line": "Al 2p", "atom": "Al2", "which": "the defect's own Al", "neighbours_in_r²SCAN": "6 C at 1.73 to 2.16 Å and 1 S at 2.06 Å", "against": "the line of Al_C(-1) in the same crystal", "shift_eV": {"r²SCAN": 3.32, "HSE06": 3.36, "PBEsol": 3.25}, "agreement_between_methods": "The three methods agree on the sign. They span 0.11 eV, or 3% of their mean size.", "parts_in_r²SCAN_eV": {"initial_state": 3.3, "screening": 0.02}, "alignment_and_images_included_in_r²SCAN_eV": 1.35, "reference_sites_in_r²SCAN": [{"neighbours": "4 C at 1.77 Å"}]}, {"line": "C 1s", "atom": "C5", "which": "the C whose bonds the defect changes most, or one of several such, which is on or near a site of its own, 1.7 Å from the nearest part of the defect", "neighbours_in_r²SCAN": "3 C at 1.52 to 1.54 Å and 1 S at 1.70 Å", "against": "the line of C in the perfect crystal", "shift_eV": {"r²SCAN": 1.49, "HSE06": 1.57, "PBEsol": 1.44}, "agreement_between_methods": "The three methods agree on the sign. They span 0.13 eV, or 9% of their mean size.", "parts_in_r²SCAN_eV": {"initial_state": 1.7, "screening": -0.21}, "alignment_and_images_included_in_r²SCAN_eV": 0.76, "reference_sites_in_r²SCAN": [{"neighbours": "4 C at 1.54 Å"}]}], "structure_in_r²SCAN": {"shape": "One S lies on a 4-fold site of C, with 3 C at 1.70 Å and 1 Al at 2.06 Å. One Al lies 0.55 Å from a 4-fold site of C, with 6 C at 1.73 to 2.16 Å and 1 S at 2.06 Å. Those two atoms are 2.06 Å apart.", "largest_force_eV_per_Å": 0.03, "triplet_above_the_closed_shell_at_this_structure_and_k_point_eV": 3.94, "nearest_and_most_shifted_atoms": {"columns": "atom, x, y and z (Å from the defect's middle), and initial-state shift (eV; Al 2p, C 1s and S 2p) from its own site in the perfect crystal, or for one of the defect's own atoms from its reference", "rows": ["S1 -0.595 0.595 -0.596 -3.02", "Al2 0.596 -0.595 0.596 +3.30", "C3 -1.594 -0.358 -1.595 +1.70", "C4 0.358 1.594 -1.595 +1.70", "C5 -1.595 1.595 0.357 +1.70", "C6 1.302 0.822 1.301 -1.26", "C7 -0.822 -1.302 1.301 -1.26", "C8 1.302 -1.302 -0.822 -1.23", "C9 2.103 -0.226 2.102 +1.02", "C10 2.102 -2.102 0.226 +1.02", "C11 0.226 -2.102 2.102 +1.02", "C12 1.157 -1.157 2.962 +0.97", "C13 2.962 -1.157 1.156 +0.97", "C14 1.157 -2.962 1.156 +0.97", "C15 -0.612 2.435 1.201 +1.06", "C16 -2.435 0.612 1.201 +1.06", "C17 -0.612 -1.202 -2.435 +1.06", "C18 -2.426 0.610 -2.427 +1.06"]}, "references": {"Al_C(-1)": "One Al lies on a 4-fold site of C, with 4 C at 1.77 Å.", "S_C(+2)": "One S lies on a 4-fold site of C, with 4 C at 1.70 Å."}, "primitive_cell_Å": ["0.0000 1.7799 -1.7799", "-1.7799 -1.7799 0.0000", "0.0000 1.7799 1.7799"], "supercell_matrix": [[-3, 0, 3], [-3, 0, -3], [-3, -6, -3]], "nearest_image_Å": 10.7}, "run_times": ["r²SCAN relaxation in VASP, with core levels and a triplet's single point, 3 runs (216 atoms): 302 to 618 s each on 16 vCPUs (AMD EPYC, Intel Xeon).", "r²SCAN relaxation of the perfect cell in VASP, with core levels and Bader charges (216 atoms): 156 s on 16 vCPUs (AMD EPYC).", "r²SCAN single point in VASP, and its Bader charges in critic2 (216 atoms): 141 s on 16 vCPUs (AMD EPYC).", "r²SCAN single points without a core hole and with each, in VASP, from a semilocal warm-up, 4 runs (216 atoms): 184 to 618 s each on 16 vCPUs (AMD EPYC, Intel Xeon).", "HSE06 single point without a core hole, in VASP, from a semilocal warm-up, 4 runs (216 atoms): 345 to 402 s each on 16 vCPUs (AMD EPYC, Intel Xeon).", "HSE06 single point with a core hole, in VASP, from a semilocal warm-up, 6 runs (216 atoms): 237 to 525 s each on 16 vCPUs (AMD EPYC, Intel Xeon).", "PBEsol single points without a core hole and with each, in VASP, from a semilocal warm-up, 4 runs (216 atoms): 115 to 324 s each on 16 vCPUs (AMD EPYC).", "PBEsol single point without a core hole, in VASP, from a semilocal warm-up (216 atoms): 80 s on 16 vCPUs (AMD EPYC)."]}